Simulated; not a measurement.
{"series": "recombinative desorption, as the site changes (reaction: Cl* + H* → HCl(g); crystal: Ge; face: (001)-2×1; cover of the other sites: H)", "what_changes": "the site", "about": "These values are gathered from the members' own records, and the series may have further members that aren't given here. A pair of members is compared in the methods that have both. The methods disagree on it if two put it in opposite orders, each by more than any stated margin, and it's otherwise too close to tell if one is within that margin. Signs are counted likewise. A percentage is null where the mean size is within the margin. Agreement between methods doesn't show that they're right.", "quantities": [{"quantity": "the barrier from the lowest earlier minimum on the surface to the saddle, in eV"}, {"quantity": "the largest rise on the whole way from the reactants to the products, any desorption included, in eV"}, {"quantity": "the reaction energy, in eV", "methods_and_checks": [{"for": ["at facing atoms of two dimer rows (Ge–Cl and Ge–H)"], "about": "Plane-wave PAW DFT on slabs in the DFT code, with no zero-point terms. A learned potential proposed the structures, r²SCAN+rVV10 converged them, and any other method is a single point on those. This sort of step missed our check against measurements. Against 6 measured barriers to the desorption of H₂ from Si, Ge and diamond, and of HCl and HBr from Ge, with zero-point terms added and the lowest of our mechanisms for each, r²SCAN+rVV10 was off by 0.33 eV on average (15% of their mean size), and too high in 4. On the same structures the error was 0.34 eV (15%) in HSE06-D3(BJ), 0.43 eV (19%) in rev-vdW-DF2, 0.49 eV (21%) in RPBE. Of 8 differences over 0.3 eV between those cases, r²SCAN+rVV10 had the right sign in 8, and was off by 0.63 eV (39%) on average. Most of the references rest on desorption peaks with an assumed prefactor, and are uncertain by about 15%. The largest misses, on diamond, are each for one mechanism. RPBE has no dispersion term, so can put a state that dispersion binds, as it does a large adsorbed molecule, far too high. The methods' agreement is therefore also counted without it."}, {"for": ["at neighbouring atoms of two dimers in one row (Ge–Cl and Ge–H)", "at the two atoms of one dimer (Ge–Cl and Ge–H)", "with both atoms from the first of two neighbouring top atoms that aren't dimerised (GeH–Cl and GeH–H)", "with one atom from each of two neighbouring top atoms that aren't dimerised (GeH–Cl and GeH–H)"], "about": "Plane-wave PAW DFT on slabs in the DFT code, with no zero-point terms. A learned potential proposed the structures, r²SCAN+rVV10 converged them, and any other method is a single point on those. This sort of step missed our check against measurements. Against 6 measured barriers to the desorption of H₂ from Si, Ge and diamond, and of HCl and HBr from Ge, with zero-point terms added and the lowest of our mechanisms for each, r²SCAN+rVV10 was off by 0.33 eV on average (15% of their mean size), and too high in 4. On the same structures the error was 0.34 eV (15%) in HSE06-D3(BJ), 0.43 eV (19%) in rev-vdW-DF2, 0.49 eV (21%) in RPBE. Of 8 differences over 0.3 eV between those cases, r²SCAN+rVV10 had the right sign in 8, and was off by 0.63 eV (39%) on average. Most of the references rest on desorption peaks with an assumed prefactor, and are uncertain by about 15%. The largest misses, on diamond, are each for one mechanism. RPBE has no dispersion term, so can put a state that dispersion binds, as it does a large adsorbed molecule, far too high. The methods' agreement is therefore also counted without it. A value “on a cluster” is a hybrid's on the slab, corrected to the named method on a cluster that is cut from it, and so isn't independent of that hybrid's."}], "members": [{"member": "at facing atoms of two dimer rows (Ge–Cl and Ge–H)", "note": "Its own record lists a doubt.", "r²SCAN+rVV10": 2.39, "HSE06-D3(BJ)": 2.43, "rev-vdW-DF2": 2.19, "RPBE": 1.89}, {"member": "at neighbouring atoms of two dimers in one row (Ge–Cl and Ge–H)", "r²SCAN+rVV10": 2.36, "HSE06-D3(BJ)": 2.35, "rev-vdW-DF2": 1.92, "RPBE": 1.66, "ωB97M-V on a cluster": 2.46}, {"member": "at the two atoms of one dimer (Ge–Cl and Ge–H)", "note": "Its own record lists a doubt.", "r²SCAN+rVV10": 2.12, "HSE06-D3(BJ)": 2.08, "rev-vdW-DF2": 1.72, "RPBE": 1.44, "ωB97M-V on a cluster": 2.16}, {"member": "with both atoms from the first of two neighbouring top atoms that aren't dimerised (GeH–Cl and GeH–H)", "r²SCAN+rVV10": 1.5, "CCSD(T) on a cluster": 1.62, "HSE06-D3(BJ)": 1.51, "rev-vdW-DF2": 1.18, "RPBE": 0.85, "ωB97M-V": 1.63}, {"member": "with one atom from each of two neighbouring top atoms that aren't dimerised (GeH–Cl and GeH–H)", "r²SCAN+rVV10": 0.57, "HSE06-D3(BJ)": 0.58, "rev-vdW-DF2": 0.5, "RPBE": 0.13, "ωB97M-V on a cluster": 0.6}], "agreement": {"margin": 0.03, "all methods but RPBE and ωB97M-V on a cluster and CCSD(T) on a cluster": {"on_each_member's_sign": {"agree": 5, "disagree": 0}, "on_each_pair's_order": {"agree": 9, "disagree": 0, "too_close_to_tell": 1}}, "all methods": {"on_each_member's_sign": {"agree": 5, "disagree": 0}, "on_each_pair's_order": {"agree": 9, "disagree": 0, "too_close_to_tell": 1}}, "HSE06-D3(BJ) against r²SCAN+rVV10": {"on_each_member's_sign": {"agree": 5, "disagree": 0}, "on_each_pair's_order": {"agree": 9, "disagree": 0, "too_close_to_tell": 1}, "mean_difference": 0.002, "mean_absolute_difference_as_percent_of_the_mean_size": 1.2, "mean_absolute_difference_in_changes_between_members_as_percent_of_their_mean_size": 4.0}, "rev-vdW-DF2 against r²SCAN+rVV10": {"on_each_member's_sign": {"agree": 5, "disagree": 0}, "on_each_pair's_order": {"agree": 9, "disagree": 0, "too_close_to_tell": 1}, "mean_difference": -0.286, "mean_absolute_difference_as_percent_of_the_mean_size": 16.0, "mean_absolute_difference_in_changes_between_members_as_percent_of_their_mean_size": 20.9}, "RPBE against r²SCAN+rVV10": {"on_each_member's_sign": {"agree": 5, "disagree": 0}, "on_each_pair's_order": {"agree": 9, "disagree": 0, "too_close_to_tell": 1}, "mean_difference": -0.594, "mean_absolute_difference_as_percent_of_the_mean_size": 33.2, "mean_absolute_difference_in_changes_between_members_as_percent_of_their_mean_size": 15.6}, "ωB97M-V on a cluster against r²SCAN+rVV10": {"on_each_member's_sign": {"agree": 3, "disagree": 0}, "on_each_pair's_order": {"agree": 3, "disagree": 0}, "mean_difference": 0.0567, "mean_absolute_difference_as_percent_of_the_mean_size": 3.4, "mean_absolute_difference_in_changes_between_members_as_percent_of_their_mean_size": 3.9}}}]}